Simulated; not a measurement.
{"formula": "GaSb", "space_group": "F-43m", "property": "the gap in a hybrid that is tuned to an exact condition in this crystal", "method": {"name": "an optimally tuned hybrid, starting from the crystal as relaxed in r²SCAN+rVV10", "program": "Our DFT code; Quantum ESPRESSO 7.5 and the patched development version 8.0dev_s227 for the tuning; Wannier90 4.0.3", "run_in": "an optimally tuned hybrid with spin–orbit coupling", "in_general": "It is a PBE-based variant of Wing et al.'s hybrid (arXiv:2012.03278). Exact exchange has a share 1/ε∞ at long range. At short range it is tuned until removing an electron from a valence Wannier function costs its level's depth. Elements beyond Ni bring spin–orbit coupling. On 16 simple solids' measured cells, ours missed measured gaps by 0.13 eV on average, 0.4 at worst, allowing for omitted zero-point motion. Quantum ESPRESSO gives the energies, Wannier90 the function, pydefect the images' term and our DFT code the bands. Our own scripts find the share and the function's level and spread, and take spin–orbit coupling and off-mesh edges from a simpler hybrid.", "caveats": ["With r²SCAN's permittivity in place of a hybrid's, this version's gaps lay 0.1 eV under the published method's on average in 16 solids, and 0.3 eV under at most."]}, "notes": ["The crystal as relaxed in r²SCAN+rVV10 was calculated, with no atom moved, in a hybrid based on PBE whose share of exact exchange changes smoothly with the distance between electrons, from one value to another, and is half-way at 1.3 Å. That distance, set by a range parameter of 0.2 per bohr, is held fixed. Quantum ESPRESSO and Wannier90 tuned the share, and our DFT code gave the bands."], "caution": "Some of these results are doubtful; see the notes after them.", "values": {"band_gap_by_the_optimally_tuned_hybrid_in_eV": 0.54, "excess_of_the_least_direct_gap_over_the_band_gap_by_the_optimally_tuned_hybrid_in_eV": 0, "tuned_share_of_exact_exchange_at_short_range_in_%": 23.1, "spread_of_the_Wannier_function_that_it's_tuned_on_in_Å²": 4.77}, "structure": {"cell": {"a": 6.104}, "sites": [["Ga", "4a", 0, 0, 0], ["Sb", "4c", 0.25, 0.25, 0.25]], "relaxed_in": "r²SCAN+rVV10", "starting_structure": "a calculated one from the Materials Project"}, "notes_on_the_results": {"notes": ["At long range the share is 6.6%, the inverse of the electronic permittivity, which by perturbation theory in r²SCAN is 15.2.", "The share at short range was tuned on a Wannier function of the topmost isolated valence bands (3 per formula unit), the one whose mean level was highest in a first trial. Its centre is 0.60 Å from Sb, and its spread is 4.77 Å². The functions were made from r²SCAN's bands, with a GGA's pseudopotentials, remade without their model core charges. The share is tuned on the valence bands above a separation of 0.5 eV, and with another choice of bands the share, and so the gap, may be appreciably different.", "In exact theory, taking an electron out of the highest filled level costs just that level's depth. A solid's bands are too spread out to show whether a hybrid obeys this, so it is asked of the function. In a cell of 26 atoms, with 0.15 eV added for the hole's periodic images, taking the electron out cost within 0.01 eV of the depth at a share of 23%, and 0.04 eV less than the depth at a share of 27%. A straight line through those gives the tuned share, 23.1%. An error of a tenth in the images' term would move that by 1.3 points.", "Band gap in the tuned hybrid, with spin–orbit coupling: 0.54 eV, direct, at Γ. Without the coupling the band gap is 0.78 eV."], "on_the_method": {"caveats": ["The functions were made from r²SCAN's bands, with a GGA's pseudopotentials, remade without their model core charges. The share is tuned on the valence bands above a separation of 0.5 eV, and with another choice of bands the share, and so the gap, may be appreciably different."]}}, "run_times": {"this_calculation": ["Our DFT code, r²SCAN DFPT permittivity and Born charges with their ground state (2 atoms, 9×9×9 k-mesh, 12×12×12 non-uniform k-mesh for the field's response in a reduced basis): 2.2 min on 4 vCPUs (Intel Xeon).", "pydefect, image-charge correction: 3 s on 4 vCPUs (AMD EPYC).", "Our DFT code, PBE-based global hybrid single point (2 atoms, 7×7×7 k-mesh): 7 s on 16 vCPUs (Intel Xeon).", "Our DFT code, PBE-based global hybrid single point with band energies (2 atoms, 7×7×7 k-mesh, bands at 3 k-points): 22 s on 16 vCPUs (Intel Xeon).", "Our DFT code, range-separated hybrid single point (2 atoms, 7×7×7 k-mesh): 9 s on 16 vCPUs (Intel Xeon).", "Our DFT code, r²SCAN+SOC single point with band energies (2 atoms, 6×6×6 k-mesh, with a search for the band edges over many further k-points): 8 s on 4 vCPUs (Intel Xeon).", "Our DFT code, PBE-based global hybrid+SOC single point (2 atoms, 7×7×7 k-mesh): 36 s on 16 vCPUs (Intel Xeon)."]}}